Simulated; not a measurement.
{"material": "amorphous Al₀.₆Ga₀.₄O₁.₅ on SiGe₃", "family": "amorphous insulators on silicon, germanium and other cubic channels", "design": {"channel": "SiGe3", "host": "Al", "guest": "Ga", "share": 0.4, "nitrogen": 0}, "what": "one periodic stack of amorphous Al₀.₆Ga₀.₄O₁.₅ and SiGe₃(001), with two interfaces", "formula": "Al36Ga24Ge64O106Si24", "method": "A stack is periodic, with two abrupt interfaces on SiGe₃(001), and has no native oxide, interlayer, hydrogen or fixed charge. The insulator has just enough extra anions to take the electrons of the faces' cut bonds. The channel is an unstrained, ordered cell of eight atoms, and not a random alloy. The insulator was melted and quenched between the faces by the learned potential PET-MAD, with every mass set to 25 u, under restraints that keep the channel whole, its back bonds free of anions, the anions apart and the film unpolarised. Then r²SCAN relaxed it for up to about eight steps at one k-point, with the channel's inner planes held, and lined up the two sides by the potentials at their atoms. The insulator's edges are medians over 6 cells of the glass alone, which PET-MAD quenched and r²SCAN relaxed. They are from PBE0 with 1/ε∞ of exact exchange, in one snapshot of PET-MAD's zero-point and 300 K vibrations. The channel's edges are HSE06's at r²SCAN's lattice, with the valence edge raised as spin–orbit coupling raises r²SCAN's. The code is our DFT code, but for the channel's lattice and spin–orbit shift and the glass's ε∞, which are VASP's.", "check_against_measurements": {"summary": "This method failed its check, against internal photoemission from one group on 12 channels and photoemission from seven groups on silicon. Between channels, a change in the insulator's conduction edge over the channel's valence edge was 0.68 eV off (root mean square), where 0.5 was allowed and predicting no change gives 0.70. A change of insulator was 0.69 eV off for electrons, against 0.64, and 0.87 for holes, against 0.92. Without silica, both were about twice as far off as predicting no change. Against internal photoemission, the conduction edges of insulators other than silica lay 0.5 eV too low on silicon, on average, and 0.5 eV too high on germanium. Barriers for holes were 0.7 eV too high on average, and Al₂O₃'s and HfO₂'s on silicon 0.9 to 2.3 eV too high. Nine of the alloy channels weren't compared, SiGe among them. The channel's gap, which the barrier for electrons subtracts, is unchecked, as are the density, the permittivity and the bonds.", "properties": {}}, "caveats": ["The potential feels no long-range field, and it sets where the ions near the interface end up, and so the interface's dipole. Melting eight pairs again in r²SCAN moved their mean barriers by up to 0.7 eV, and the standard errors leave that out.", "A stack has a gap if r²SCAN gives it over 0.3 eV at its one k-point. The others are averaged in, and the mean is unsound if they are the majority.", "By our own rule, a cell is partly crystallised if its cations' strongest Bragg peak is over half a perfect crystal's. Glassy ones have 0.15 to 0.4 of it, and some lie between.", "The hybrid's gaps of these glasses can miss those of real films by about 2 eV either way. Silica's is 9.9 eV against a measured 8.9 (Afanas'ev and Stesmans, 2000)."], "this_stack": {"electron_barrier_ev": 1.063, "hole_barrier_ev": 4.202, "r2scan_gap_at_one_k_point_ev": 1.187}, "mean_of_all_stacks": {"electron_barrier_ev": 1.166, "hole_barrier_ev": 4.102, "percent_with_a_gap": 90.0}, "partly_crystallised": false, "strongest_bragg_peak_of_the_cations": 0.209, "mean_atom_of_the_channel_faces": {"bonds_to_insulator_anions": 2.0, "bonds_to_insulator_cations": 0.0, "bonds_along_the_face": 0.0, "share_with_under_four_bonds": 0.0}, "largest_force_left_ev_angstrom": 0.039, "quench_ps": 14.4, "structure_from_learned_potential": {"lattice_angstrom": [[11.229, 0.0, 0.0], [0.0, 11.229, 0.0], [0.0, 0.0, 32.717]], "sites_fractional": [["Ge", 0.0286, 0.016, 0.4327], ["Ge", 0.2279, 0.2443, 0.4257], ["Ge", 0.0034, 0.4856, 0.4145], ["Ge", 0.2689, 0.7567, 0.4299], ["Ge", 0.4786, 0.967, 0.4285], ["Ge", 0.7608, 0.277, 0.4257], ["Ge", 0.5325, 0.5195, 0.4254], ["Ge", 0.7368, 0.7341, 0.4261], ["Ge", 0.3735, 0.1212, 0.3885], ["Ge", 0.3785, 0.6219, 0.3857], ["Ge", 0.8709, 0.1127, 0.3903], ["Ge", 0.8756, 0.6298, 0.3819], ["Si", 0.1349, 0.3685, 0.3761], ["Si", 0.1338, 0.8782, 0.3876], ["Si", 0.6304, 0.3828, 0.3805], ["Si", 0.6232, 0.8705, 0.3844], ["Si", 0.2511, 0.0005, 0.3441], ["Si", 0.2552, 0.5028, 0.3419], ["Si", 0.7462, 0.9972, 0.3449], ["Si", 0.7539, 0.5028, 0.3407], ["Ge", 0.9929, 0.2427, 0.3431], ["Ge", 0.0065, 0.7585, 0.344], ["Ge", 0.4995, 0.2497, 0.3448], ["Ge", 0.4996, 0.7492, 0.3425], ["Ge", 0.1264, 0.1236, 0.3003], ["Ge", 0.3736, 0.3764, 0.3003], ["Ge", 0.1264, 0.6236, 0.3003], ["Ge", 0.3736, 0.8764, 0.3003], ["Ge", 0.6264, 0.1236, 0.3003], ["Ge", 0.8736, 0.3764, 0.3003], ["Ge", 0.6264, 0.6236, 0.3003], ["Ge", 0.8736, 0.8764, 0.3003], ["Ge", 0.0014, 0.9986, 0.2565], ["Ge", 0.2486, 0.2514, 0.2565], ["Ge", 0.0014, 0.4986, 0.2565], ["Ge", 0.2486, 0.7514, 0.2565], ["Ge", 0.5014, 0.9986, 0.2565], ["Ge", 0.7486, 0.2514, 0.2565], ["Ge", 0.5014, 0.4986, 0.2565], ["Ge", 0.7486, 0.7514, 0.2565], ["Ge", 0.3736, 0.1236, 0.2136], ["Ge", 0.3736, 0.6236, 0.2136], ["Ge", 0.8736, 0.1236, 0.2136], ["Ge", 0.8736, 0.6236, 0.2136], ["Si", 0.1264, 0.3764, 0.2136], ["Si", 0.1264, 0.8764, 0.2136], ["Si", 0.6264, 0.3764, 0.2136], ["Si", 0.6264, 0.8764, 0.2136], ["Si", 0.2486, 0.9986, 0.1716], ["Si", 0.2486, 0.4986, 0.1716], ["Si", 0.7486, 0.9986, 0.1716], ["Si", 0.7486, 0.4986, 0.1716], ["Ge", 0.0014, 0.2514, 0.1716], ["Ge", 0.0014, 0.7514, 0.1716], ["Ge", 0.5014, 0.2514, 0.1716], ["Ge", 0.5014, 0.7514, 0.1716], ["Ge", 0.1264, 0.1236, 0.1287], ["Ge", 0.3736, 0.3764, 0.1287], ["Ge", 0.1264, 0.6236, 0.1287], ["Ge", 0.3736, 0.8764, 0.1287], ["Ge", 0.6264, 0.1236, 0.1287], ["Ge", 0.8736, 0.3764, 0.1287], ["Ge", 0.6264, 0.6236, 0.1287], ["Ge", 0.8736, 0.8764, 0.1287], ["Ge", 0.0019, 0.0042, 0.0831], ["Ge", 0.2542, 0.2524, 0.0803], ["Ge", 0.01, 0.5001, 0.0822], ["Ge", 0.2508, 0.7493, 0.0825], ["Ge", 0.4983, 0.006, 0.0847], ["Ge", 0.7477, 0.2546, 0.0841], ["Ge", 0.507, 0.4997, 0.0829], ["Ge", 0.7522, 0.7465, 0.085], ["Ge", 0.3862, 0.1279, 0.0349], ["Ge", 0.3835, 0.6237, 0.0386], ["Ge", 0.8712, 0.1329, 0.0403], ["Ge", 0.8815, 0.6276, 0.0401], ["Si", 0.149, 0.3936, 0.0359], ["Si", 0.1394, 0.8905, 0.0406], ["Si", 0.6479, 0.3929, 0.0389], ["Si", 0.6306, 0.8825, 0.0474], ["Si", 0.2818, 0.9799, 0.9935], ["Si", 0.3148, 0.4835, 0.9881], ["Si", 0.7622, 0.9785, 0.0027], ["Si", 0.7898, 0.4942, 0.9919], ["Ge", 0.9922, 0.2824, 0.003], ["Ge", 0.9874, 0.7857, 0.0033], ["Ge", 0.5254, 0.2709, 0.9948], ["Ge", 0.4976, 0.779, 0.0022], ["O", 0.8565, 0.3367, 0.7214], ["O", 0.7934, 0.9805, 0.835], ["O", 0.6725, 0.725, 0.5574], ["O", 0.0293, 0.7218, 0.5266], ["Al", 0.5497, 0.7603, 0.8495], ["Al", 0.7175, 0.586, 0.5436], ["O", 0.6319, 0.6294, 0.4457], ["Ga", 0.5835, 0.2922, 0.8882], ["Al", 0.1417, 0.5743, 0.7616], ["O", 0.8883, 0.3796, 0.4304], ["O", 0.4982, 0.3361, 0.614], ["O", 0.2261, 0.0194, 0.9506], ["O", 0.6137, 0.2432, 0.9462], ["O", 0.9913, 0.5287, 0.7475], ["Ga", 0.3673, 0.4929, 0.8044], ["Al", 0.5592, 0.5349, 0.8743], ["Ga", 0.8784, 0.9144, 0.8811], ["O", 0.7295, 0.3194, 0.4777], ["O", 0.3051, 0.5524, 0.9457], ["O", 0.5121, 0.564, 0.617], ["Ga", 0.2394, 0.1205, 0.9077], ["Al", 0.5243, 0.1077, 0.6964], ["Al", 0.9082, 0.5631, 0.7931], ["Ga", 0.0272, 0.7477, 0.5831], ["Al", 0.688, 0.4602, 0.8084], ["Al", 0.8269, 0.0181, 0.568], ["Al", 0.5625, 0.1996, 0.5989], ["Al", 0.382, 0.9042, 0.6952], ["Al", 0.9344, 0.464, 0.7038], ["O", 0.7942, 0.8035, 0.9118], ["Ga", 0.2326, 0.274, 0.7613], ["Al", 0.3014, 0.8854, 0.8588], ["O", 0.5563, 0.2417, 0.5268], ["O", 0.8494, 0.4325, 0.816], ["O", 0.5755, 0.761, 0.9561], ["Al", 0.0844, 0.2276, 0.8394], ["O", 0.235, 0.8733, 0.6855], ["Al", 0.5271, 0.9213, 0.7699], ["O", 0.7433, 0.5576, 0.9508], ["O", 0.0601, 0.2992, 0.5991], ["O", 0.4572, 0.6833, 0.6984], ["O", 0.9171, 0.1618, 0.6667], ["O", 0.5613, 0.9738, 0.7202], ["Ga", 0.956, 0.192, 0.7183], ["O", 0.0295, 0.4995, 0.4686], ["O", 0.8794, 0.0437, 0.9159], ["Ga", 0.3927, 0.4565, 0.6], ["O", 0.065, 0.5923, 0.8158], ["Ga", 0.0273, 0.221, 0.5484], ["Al", 0.862, 0.388, 0.8686], ["O", 0.9857, 0.8536, 0.6817], ["Al", 0.2283, 0.1456, 0.6879], ["Ga", 0.8955, 0.0513, 0.7951], ["O", 0.5547, 0.0258, 0.4702], ["O", 0.8235, 0.5648, 0.507], ["Al", 0.6542, 0.8628, 0.9286], ["O", 0.6231, 0.8096, 0.7948], ["Ga", 0.7386, 0.1407, 0.9249], ["O", 0.9102, 0.5383, 0.8852], ["Ga", 0.8786, 0.4277, 0.4883], ["O", 0.246, 0.461, 0.6237], ["O", 0.4055, 0.3726, 0.9842], ["O", 0.6897, 0.7537, 0.6457], ["Ga", 0.6341, 0.4317, 0.5998], ["Al", 0.6381, 0.0144, 0.8461], ["O", 0.4151, 0.824, 0.8267], ["O", 0.6486, 0.1399, 0.8772], ["Ga", 0.2403, 0.3481, 0.5175], ["Al", 0.0621, 0.5198, 0.8641], ["O", 0.1461, 0.6137, 0.8934], ["O", 0.6107, 0.4707, 0.5433], ["O", 0.8616, 0.5788, 0.675], ["Al", 0.7369, 0.2544, 0.7425], ["O", 0.7219, 0.9526, 0.6029], ["O", 0.853, 0.263, 0.9034], ["O", 0.005, 0.9628, 0.4819], ["O", 0.5296, 0.0404, 0.8075], ["O", 0.742, 0.0892, 0.5296], ["O", 0.4478, 0.2697, 0.8529], ["O", 0.8713, 0.8743, 0.5536], ["O", 0.5156, 0.0603, 0.5732], ["Ga", 0.5643, 0.9674, 0.6193], ["Al", 0.3586, 0.3652, 0.8861], ["O", 0.3723, 0.865, 0.4489], ["Ga", 0.1068, 0.766, 0.9087], ["Ga", 0.7398, 0.2565, 0.5323], ["O", 0.4438, 0.457, 0.7463], ["O", 0.3843, 0.8815, 0.9854], ["Al", 0.12, 0.9082, 0.654], ["O", 0.1205, 0.8538, 0.6048], ["Al", 0.3077, 0.6245, 0.8973], ["Ga", 0.7942, 0.6381, 0.9048], ["O", 0.6503, 0.3304, 0.7796], ["O", 0.2237, 0.6699, 0.4711], ["O", 0.5691, 0.1138, 0.6449], ["O", 0.0447, 0.2066, 0.9605], ["O", 0.8886, 0.7225, 0.8061], ["O", 0.967, 0.1855, 0.8093], ["Al", 0.1987, 0.4306, 0.6769], ["O", 0.22, 0.4306, 0.7785], ["O", 0.3756, 0.4087, 0.5446], ["Ga", 0.532, 0.7019, 0.6503], ["O", 0.0233, 0.7436, 0.9537], ["O", 0.0267, 0.575, 0.5994], ["O", 0.0139, 0.8351, 0.8667], ["O", 0.8137, 0.8126, 0.463], ["O", 0.456, 0.6577, 0.8798], ["Al", 0.8874, 0.5758, 0.6225], ["O", 0.3839, 0.8749, 0.7505], ["O", 0.8236, 0.1217, 0.7485], ["O", 0.6898, 0.4081, 0.866], ["O", 0.7417, 0.5789, 0.7749], ["O", 0.8275, 0.785, 0.7315], ["Al", 0.1125, 0.4473, 0.594], ["O", 0.046, 0.419, 0.6703], ["O", 0.7725, 0.5184, 0.5938], ["O", 0.53, 0.5071, 0.8202], ["O", 0.8867, 0.3902, 0.9823], ["O", 0.3684, 0.072, 0.6916], ["O", 0.2687, 0.2986, 0.6927], ["Ga", 0.5736, 0.0764, 0.5207], ["Al", 0.9873, 0.8302, 0.7353], ["Ga", 0.9239, 0.8343, 0.5022], ["O", 0.5948, 0.893, 0.8787], ["O", 0.2278, 0.5519, 0.7092], ["O", 0.0362, 0.3651, 0.8616], ["Al", 0.7541, 0.7346, 0.7775], ["O", 0.2755, 0.2722, 0.9146], ["O", 0.2689, 0.794, 0.9005], ["Al", 0.9763, 0.1696, 0.9159], ["Al", 0.0418, 0.7873, 0.8117], ["O", 0.1371, 0.0785, 0.649], ["Ga", 0.3847, 0.1469, 0.8224], ["O", 0.1476, 0.474, 0.54], ["O", 0.1205, 0.1729, 0.7306], ["Al", 0.3744, 0.5838, 0.7255], ["O", 0.2215, 0.2058, 0.8144], ["O", 0.6707, 0.6487, 0.8653], ["O", 0.0893, 0.1287, 0.8819], ["O", 0.327, 0.0387, 0.8653], ["O", 0.3157, 0.6374, 0.7755], ["O", 0.8851, 0.7352, 0.6153], ["Al", 0.7547, 0.7997, 0.5928], ["O", 0.269, 0.3465, 0.463], ["O", 0.3015, 0.4881, 0.858], ["O", 0.9031, 0.3057, 0.5262], ["O", 0.9508, 0.1056, 0.5813], ["O", 0.1958, 0.842, 0.82], ["Ga", 0.1139, 0.5991, 0.5033], ["O", 0.113, 0.1469, 0.4422], ["O", 0.3962, 0.2212, 0.7679], ["O", 0.0987, 0.7376, 0.7578], ["O", 0.4887, 0.4361, 0.4664], ["Ga", 0.8332, 0.7515, 0.6764], ["Al", 0.511, 0.3194, 0.7529], ["Al", 0.5083, 0.3881, 0.5151], ["O", 0.5949, 0.236, 0.7157], ["O", 0.6868, 0.999, 0.9578], ["Al", 0.3059, 0.7911, 0.7862], ["O", 0.703, 0.2726, 0.5885], ["O", 0.9867, 0.9235, 0.7789], ["O", 0.8687, 0.8882, 0.9919], ["Al", 0.0164, 0.1663, 0.628], ["O", 0.1717, 0.2073, 0.5277], ["O", 0.493, 0.4262, 0.9058], ["O", 0.4685, 0.8623, 0.6454]]}, "structure_after_r2scan": {"lattice_angstrom": [[11.229, 0.0, 0.0], [0.0, 11.229, 0.0], [0.0, 0.0, 32.717]], "sites_fractional": [["Ge", 0.0239, 0.0107, 0.4337], ["Ge", 0.2249, 0.2328, 0.4277], ["Ge", 0.9971, 0.4794, 0.417], ["Ge", 0.2609, 0.7509, 0.43], ["Ge", 0.473, 0.9573, 0.4299], ["Ge", 0.7565, 0.2715, 0.425], ["Ge", 0.5256, 0.5171, 0.4269], ["Ge", 0.7306, 0.7295, 0.4276], ["Ge", 0.3721, 0.1152, 0.39], ["Ge", 0.3735, 0.6176, 0.3865], ["Ge", 0.8679, 0.1085, 0.3911], ["Ge", 0.8729, 0.6265, 0.384], ["Si", 0.1339, 0.3657, 0.3797], ["Si", 0.1294, 0.875, 0.3883], ["Si", 0.6253, 0.3806, 0.3821], ["Si", 0.6204, 0.8671, 0.3857], ["Si", 0.2489, 0.9976, 0.3443], ["Si", 0.2515, 0.4988, 0.3421], ["Si", 0.7434, 0.9943, 0.3448], ["Si", 0.7511, 0.4998, 0.3414], ["Ge", 0.9921, 0.2421, 0.344], ["Ge", 0.0033, 0.7551, 0.344], ["Ge", 0.4967, 0.2468, 0.3448], ["Ge", 0.4969, 0.7463, 0.3428], ["Ge", 0.1264, 0.1236, 0.3003], ["Ge", 0.3736, 0.3764, 0.3003], ["Ge", 0.1264, 0.6236, 0.3003], ["Ge", 0.3736, 0.8764, 0.3003], ["Ge", 0.6264, 0.1236, 0.3003], ["Ge", 0.8736, 0.3764, 0.3003], ["Ge", 0.6264, 0.6236, 0.3003], ["Ge", 0.8736, 0.8764, 0.3003], ["Ge", 0.0014, 0.9986, 0.2565], ["Ge", 0.2486, 0.2514, 0.2565], ["Ge", 0.0014, 0.4986, 0.2565], ["Ge", 0.2486, 0.7514, 0.2565], ["Ge", 0.5014, 0.9986, 0.2565], ["Ge", 0.7486, 0.2514, 0.2565], ["Ge", 0.5014, 0.4986, 0.2565], ["Ge", 0.7486, 0.7514, 0.2565], ["Ge", 0.3736, 0.1236, 0.2136], ["Ge", 0.3736, 0.6236, 0.2136], ["Ge", 0.8736, 0.1236, 0.2136], ["Ge", 0.8736, 0.6236, 0.2136], ["Si", 0.1264, 0.3764, 0.2136], ["Si", 0.1264, 0.8764, 0.2136], ["Si", 0.6264, 0.3764, 0.2136], ["Si", 0.6264, 0.8764, 0.2136], ["Si", 0.2486, 0.9986, 0.1716], ["Si", 0.2486, 0.4986, 0.1716], ["Si", 0.7486, 0.9986, 0.1716], ["Si", 0.7486, 0.4986, 0.1716], ["Ge", 0.0014, 0.2514, 0.1716], ["Ge", 0.0014, 0.7514, 0.1716], ["Ge", 0.5014, 0.2514, 0.1716], ["Ge", 0.5014, 0.7514, 0.1716], ["Ge", 0.1264, 0.1236, 0.1287], ["Ge", 0.3736, 0.3764, 0.1287], ["Ge", 0.1264, 0.6236, 0.1287], ["Ge", 0.3736, 0.8764, 0.1287], ["Ge", 0.6264, 0.1236, 0.1287], ["Ge", 0.8736, 0.3764, 0.1287], ["Ge", 0.6264, 0.6236, 0.1287], ["Ge", 0.8736, 0.8764, 0.1287], ["Ge", 0.9979, 0.0046, 0.0841], ["Ge", 0.2515, 0.2524, 0.0816], ["Ge", 0.0072, 0.4998, 0.0834], ["Ge", 0.2476, 0.7499, 0.084], ["Ge", 0.4956, 0.0066, 0.0859], ["Ge", 0.7448, 0.255, 0.0854], ["Ge", 0.5032, 0.5005, 0.0842], ["Ge", 0.7502, 0.747, 0.0866], ["Ge", 0.3781, 0.1241, 0.0364], ["Ge", 0.3743, 0.6209, 0.0405], ["Ge", 0.8627, 0.1294, 0.0413], ["Ge", 0.874, 0.6239, 0.0421], ["Si", 0.1405, 0.3883, 0.0372], ["Si", 0.1314, 0.8862, 0.0425], ["Si", 0.6394, 0.3893, 0.0408], ["Si", 0.6235, 0.8778, 0.0496], ["Si", 0.2731, 0.9738, 0.9972], ["Si", 0.2993, 0.4781, 0.9924], ["Si", 0.7538, 0.972, 0.0053], ["Si", 0.7796, 0.4878, 0.9959], ["Ge", 0.9835, 0.2773, 0.0054], ["Ge", 0.9793, 0.7803, 0.0063], ["Ge", 0.5132, 0.2679, 0.9988], ["Ge", 0.4889, 0.7741, 0.0061], ["O", 0.8304, 0.3226, 0.7242], ["O", 0.7689, 0.9675, 0.8379], ["O", 0.6517, 0.7087, 0.5609], ["O", 0.0185, 0.711, 0.5287], ["Al", 0.5277, 0.7504, 0.8536], ["Al", 0.6982, 0.5716, 0.5455], ["O", 0.6254, 0.6259, 0.4471], ["Ga", 0.5613, 0.2811, 0.8918], ["Al", 0.1181, 0.5606, 0.7649], ["O", 0.8838, 0.3718, 0.4329], ["O", 0.4815, 0.321, 0.6198], ["O", 0.213, 0.0101, 0.9546], ["O", 0.5942, 0.2338, 0.9496], ["O", 0.9677, 0.5138, 0.7515], ["Ga", 0.3441, 0.4811, 0.8079], ["Al", 0.5364, 0.5241, 0.8774], ["Ga", 0.8569, 0.9052, 0.8836], ["O", 0.7221, 0.3063, 0.4775], ["O", 0.2857, 0.5425, 0.9493], ["O", 0.488, 0.5492, 0.6219], ["Ga", 0.2203, 0.1119, 0.912], ["Al", 0.5043, 0.0865, 0.7004], ["Al", 0.8848, 0.5498, 0.7968], ["Ga", 0.0019, 0.7421, 0.584], ["Al", 0.6653, 0.4453, 0.8115], ["Al", 0.8094, 0.0016, 0.5698], ["Al", 0.5492, 0.1859, 0.6054], ["Al", 0.3605, 0.8788, 0.6983], ["Al", 0.9117, 0.4487, 0.7077], ["O", 0.7755, 0.7943, 0.915], ["Ga", 0.2111, 0.2626, 0.7635], ["Al", 0.2784, 0.875, 0.8623], ["O", 0.5432, 0.2329, 0.5232], ["O", 0.8273, 0.4182, 0.8192], ["O", 0.5615, 0.7506, 0.9593], ["Al", 0.0624, 0.2148, 0.8425], ["O", 0.211, 0.8596, 0.6893], ["Al", 0.5031, 0.9074, 0.7744], ["O", 0.7283, 0.5491, 0.955], ["O", 0.0365, 0.2885, 0.6029], ["O", 0.424, 0.6848, 0.7005], ["O", 0.8917, 0.146, 0.6687], ["O", 0.5439, 0.9557, 0.7252], ["Ga", 0.9338, 0.1809, 0.7195], ["O", 0.0202, 0.49, 0.4718], ["O", 0.8606, 0.0354, 0.9178], ["Ga", 0.3736, 0.4378, 0.6038], ["O", 0.0425, 0.58, 0.8192], ["Ga", 0.0054, 0.2081, 0.5517], ["Al", 0.8398, 0.3765, 0.8719], ["O", 0.9624, 0.8406, 0.6853], ["Al", 0.2073, 0.1261, 0.6926], ["Ga", 0.8726, 0.0377, 0.798], ["O", 0.5456, 0.0006, 0.4747], ["O", 0.8106, 0.5477, 0.5119], ["Al", 0.6368, 0.8544, 0.9319], ["O", 0.6001, 0.7958, 0.7992], ["Ga", 0.7197, 0.1324, 0.928], ["O", 0.8882, 0.527, 0.888], ["Ga", 0.8675, 0.4154, 0.49], ["O", 0.2254, 0.4378, 0.6277], ["O", 0.3946, 0.371, 0.9893], ["O", 0.6677, 0.7381, 0.6496], ["Ga", 0.6154, 0.4168, 0.602], ["Al", 0.6152, 0.0042, 0.8497], ["O", 0.3926, 0.8133, 0.8304], ["O", 0.6282, 0.1294, 0.8806], ["Ga", 0.2242, 0.3321, 0.5206], ["Al", 0.0404, 0.5076, 0.8675], ["O", 0.1244, 0.6023, 0.8965], ["O", 0.5905, 0.457, 0.5465], ["O", 0.8455, 0.5639, 0.6778], ["Al", 0.713, 0.2388, 0.7452], ["O", 0.7026, 0.9351, 0.6045], ["O", 0.8318, 0.255, 0.908], ["O", 0.9948, 0.9543, 0.4828], ["O", 0.5059, 0.0282, 0.8114], ["O", 0.7244, 0.0769, 0.533], ["O", 0.4238, 0.2567, 0.8577], ["O", 0.8621, 0.8587, 0.5565], ["O", 0.5002, 0.0561, 0.5762], ["Ga", 0.5441, 0.9539, 0.6201], ["Al", 0.337, 0.3552, 0.8905], ["O", 0.3653, 0.8561, 0.4497], ["Ga", 0.0846, 0.755, 0.9111], ["Ga", 0.7204, 0.2445, 0.5325], ["O", 0.4254, 0.4491, 0.747], ["O", 0.3767, 0.877, 0.989], ["Al", 0.0968, 0.895, 0.6575], ["O", 0.0975, 0.8403, 0.6088], ["Al", 0.2853, 0.6145, 0.901], ["Ga", 0.7736, 0.6283, 0.9084], ["O", 0.627, 0.3179, 0.7819], ["O", 0.2105, 0.6668, 0.4719], ["O", 0.5546, 0.0944, 0.6495], ["O", 0.0286, 0.1988, 0.9624], ["O", 0.8651, 0.7087, 0.8099], ["O", 0.9373, 0.1692, 0.8175], ["Al", 0.1777, 0.4115, 0.6809], ["O", 0.1987, 0.4189, 0.7821], ["O", 0.3602, 0.3889, 0.5491], ["Ga", 0.5083, 0.6897, 0.6526], ["O", 0.0058, 0.7308, 0.9568], ["O", 0.0098, 0.5598, 0.6031], ["O", 0.9912, 0.8238, 0.8694], ["O", 0.7951, 0.7971, 0.4695], ["O", 0.433, 0.6468, 0.8829], ["Al", 0.8699, 0.5604, 0.6249], ["O", 0.3605, 0.8625, 0.7545], ["O", 0.8035, 0.1098, 0.7518], ["O", 0.6673, 0.3966, 0.8689], ["O", 0.7178, 0.5658, 0.7791], ["O", 0.8053, 0.7678, 0.7348], ["Al", 0.0957, 0.4338, 0.5949], ["O", 0.026, 0.3905, 0.6787], ["O", 0.7513, 0.5063, 0.5975], ["O", 0.5064, 0.493, 0.8235], ["O", 0.8786, 0.3868, 0.9859], ["O", 0.3484, 0.0526, 0.6957], ["O", 0.2482, 0.2808, 0.6992], ["Ga", 0.5551, 0.0685, 0.5226], ["Al", 0.9637, 0.8161, 0.7386], ["Ga", 0.916, 0.8259, 0.5033], ["O", 0.5731, 0.8836, 0.8826], ["O", 0.2048, 0.5366, 0.7122], ["O", 0.0156, 0.3528, 0.8651], ["Al", 0.7309, 0.7212, 0.7811], ["O", 0.2593, 0.2622, 0.9209], ["O", 0.2469, 0.7836, 0.9041], ["Al", 0.9571, 0.1614, 0.9185], ["Al", 0.0187, 0.7734, 0.8149], ["O", 0.1144, 0.0654, 0.6532], ["Ga", 0.3616, 0.1365, 0.8258], ["O", 0.137, 0.4642, 0.5424], ["O", 0.0956, 0.156, 0.7345], ["Al", 0.3504, 0.5749, 0.728], ["O", 0.1973, 0.1934, 0.8167], ["O", 0.6474, 0.6386, 0.8698], ["O", 0.0724, 0.119, 0.8857], ["O", 0.3039, 0.0283, 0.8686], ["O", 0.2931, 0.6252, 0.7786], ["O", 0.8643, 0.7202, 0.6185], ["Al", 0.7325, 0.7817, 0.5964], ["O", 0.2769, 0.3176, 0.4691], ["O", 0.28, 0.4764, 0.8617], ["O", 0.8844, 0.2956, 0.5301], ["O", 0.9314, 0.0907, 0.5846], ["O", 0.1731, 0.8273, 0.8237], ["Ga", 0.1063, 0.5915, 0.5048], ["O", 0.1071, 0.1409, 0.4459], ["O", 0.3751, 0.2146, 0.7724], ["O", 0.0745, 0.7233, 0.7612], ["O", 0.4742, 0.4499, 0.4706], ["Ga", 0.8135, 0.7365, 0.6792], ["Al", 0.4882, 0.3093, 0.7545], ["Al", 0.4879, 0.3786, 0.5158], ["O", 0.5708, 0.2184, 0.7192], ["O", 0.673, 0.9904, 0.9613], ["Al", 0.2838, 0.7785, 0.7901], ["O", 0.6825, 0.26, 0.59], ["O", 0.9634, 0.9094, 0.7823], ["O", 0.8619, 0.8844, 0.9947], ["Al", 0.9947, 0.1541, 0.6309], ["O", 0.1532, 0.1958, 0.5345], ["O", 0.4722, 0.4158, 0.9094], ["O", 0.4477, 0.8495, 0.6466]]}, "definitions": "The barrier for holes is the channel's valence edge less the insulator's, and that for electrons is the insulator's conduction edge less the channel's. By our own rule, the glass's valence edge passes over one filled level for every 20 anions, which in oxides usually puts it 0.2 to 0.7 eV under the highest, and with nitrogen can put it further. Its conduction edge passes over up to as many empty levels that are spread over fewer than ten atoms.", "run_times": ["r²SCAN and HSE06 on the channel's crystal in our DFT code (8 atoms): 227 s on 16 vCPUs (AMD EPYC).", "melt, quench and vibrations of the glass with PET-MAD, 6 runs (125 atoms): 2,132 to 4,314 s each on 4 vCPUs (AMD EPYC).", "r²SCAN relaxation of the glass in our DFT code, 6 runs (125 atoms): 94 to 353 s each on 16 vCPUs (AMD EPYC, Intel Xeon).", "levels of the glass in our DFT code, once with HSE06 and twice with dielectric-dependent PBE0, 6 runs (125 atoms): 272 to 484 s each on 16 vCPUs (AMD EPYC, Intel Xeon).", "melt and quench of the insulator on the channel with PET-MAD, 10 runs (254 atoms): 808 to 1,592 s each on 16 vCPUs (AMD EPYC, Intel Xeon).", "r²SCAN relaxation of the stack in our DFT code, 10 runs (254 atoms): 238 to 955 s each on 16 vCPUs (AMD EPYC, Intel Xeon)."]}